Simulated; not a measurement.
{"formula": "CuMg14CoO16", "space_group": "Pmmm", "property": "refractive index and optical absorption", "method": {"name": "r²SCAN+U by independent particles, moved to HSE06's gap, without excitons, local fields, phonons or spin–orbit coupling", "program": "dft", "known_error": "We have no test on magnets, and in our tests on 54 other crystals with direct gaps over 1.2 eV, it missed the refractive index measured below the gap by 3% on average."}, "notes": ["HSE06 can hold up moments and open a false gap in a compound that is really a metal, as many with one d electron or a mixed valence are.", "The onsets share the error of HSE06's gap. In our tests on 44 magnetic insulators of 3d metals, HSE06 missed the measured gap, mostly an edge of absorption, by 0.7 eV on average, and was usually too wide.", "The remaining notes are on the crystal's structure and ground state.", "r²SCAN binds monovalent Cu in oxides too weakly against divalent Cu and the metal, by about 0.1 eV for each Cu atom in our test against measurement. So it makes Cu₂O unstable against CuO and Cu, though the real one is stable.", "r²SCAN+U can choose the wrong magnetic order, or give one to a crystal that really has none.", "With a U, an order of the d orbitals can distort a crystal far more than it really does."], "caution": "Some of these results are doubtful; see the notes after them.", "values": {"refractive_index_at_long_wavelengths": 1.75, "electronic_permittivity": 3.06, "refractive_index_at_589_nm": 1.8, "refractive_index_at_589_nm_by_polarisation": {"along a": 1.95, "along b": 1.74, "along c": 1.7}, "birefringence_at_long_wavelengths": 0.156, "birefringence_at_589_nm": 0.246, "abbe_number": 13, "onset_of_direct_absorption_at_1_per_μm_eV": 3.05, "onset_above_band_gap_eV": 0.07, "onset_of_direct_absorption_at_10_per_μm_eV": 3.05, "direct_absorption_at_589_nm_per_μm": 0, "efficiency_of_an_ideal_solar_cell_0.5_μm_thick_by_direct_absorption_percent": 2.3}, "structure": {"cell": {"a": 4.202, "b": 8.358, "c": 8.5}, "sites": [["Cu", "1a", 0, 0, 0], ["Mg", "1c", 0, 0, 0.5], ["Mg", "1e", 0, 0.5, 0], ["Mg", "2o", 0.5, 0.2477, 0], ["Mg", "2p", 0.5, 0.2498, 0.5], ["Mg", "2s", 0.5, 0, 0.2513], ["Mg", "2t", 0.5, 0.5, 0.2499], ["Mg", "4u", 0, 0.2479, 0.2511], ["Co", "1g", 0, 0.5, 0.5], ["O", "1b", 0.5, 0, 0], ["O", "1d", 0.5, 0, 0.5], ["O", "1f", 0.5, 0.5, 0], ["O", "1h", 0.5, 0.5, 0.5], ["O", "2m", 0, 0.2439, 0], ["O", "2n", 0, 0.2501, 0.5], ["O", "2q", 0, 0, 0.2606], ["O", "2r", 0, 0.5, 0.2437], ["O", "4v", 0.5, 0.2502, 0.2495]], "relaxed_in": "r²SCAN+U (U = 2.3 eV on Co)", "starting_structure": "a calculated one from the Materials Project"}, "ground_state": {"method": "r²SCAN+U", "program": "dft", "energy_above_hull_meV_per_atom": 17, "magnetic_order": "antiferromagnetic"}, "notes_on_the_results": {"notes": ["Every transition is moved up by 2.35 eV, which makes the least direct gap 3.05 eV, as in HSE06. The band gap in HSE06 is 2.98 eV, and without phonons nothing is absorbed between the two. The calculated cell, of 64 atoms, is nearly 32 copies of a smaller one, whose bands it folds together, so the least direct gap here may be an indirect gap of that smaller cell.", "The transition across r²SCAN+U's least direct gap is forbidden or nearly so: its Kane energy 2|p|²/m is under 0.01 eV. No transition at that point up to 3.0 eV higher has a mean Kane energy of 1 eV. But absorption is strong just above that gap, so the transition across the least direct gap doesn't describe the edge.", "Some polarisation reaches 1 per μm at 3.05 eV, but from 3.19 to 3.43 eV none does, and only at 4.03 eV do they all. By axis, it is first reached at 3.05 eV along a, 3.84 eV along b and 3.89 eV along c. In between, the strongest absorption falls back to 0.00 per μm, at 3.30 eV.", "Up to 10 eV, the mean ε₂, smoothed by 0.1 eV, has peaks of 0.96 at 3.6 eV, 0.82 at 4.2 eV and 0.40 at 6.0 eV.", "Sunlight (AM1.5G) offers 2.0 mA/cm² above the band gap of 2.98 eV, of which a film 500 nm thick on a mirror, with no reflection at its front, absorbs 0.9 by direct transitions. With only the radiative loss of a perfect absorber with that gap, a film's efficiency would be 2.3%. That is as uncertain as the absorption near the edge.", "The shift exceeds the gap that it corrects, so the strength of the absorption near the edge is uncertain. Where that absorption is strong, the index is uncertain too, even at long wavelengths. In a magnet one shift for all transitions is crude, and those within an ion's own shell, which colour many such crystals, are missing.", "A weaker band lies below the main absorption, and the onset at 1 per μm may be either's.", "The remaining notes are on the crystal's structure and ground state.", "The crystal's relaxation began in space group P4/mmm with 32 atoms in the primitive cell, and didn't keep that symmetry.", "Against the structure on which the magnetic orders were first compared, the lowest one's relaxation strains the crystal by up to 1.0% and shifts atoms by up to 0.07 Å.", "The crystal has moments on Cu, which has no U, and in our tests on such compounds the gap in r²SCAN+U was typically a third of HSE06's."]}, "run_times": {"this_property": ["HSE06 single point with band energies (64 atoms, 12 k-points, bands at 9 k-points, spin-polarised): 5.0 min on 32 vCPUs (AMD EPYC).", "r²SCAN+U single point with independent-particle optics (64 atoms, 72 k-points, 431 bands, k·p interpolation between the k-points, spin-polarised): 7.7 min on 16 vCPUs (AMD EPYC).", "r²SCAN+U single point with independent-particle optics (64 atoms, 72 k-points, 1 k-point for the optics, 86 empty bands, spin-polarised): 6.2 min on 16 vCPUs (AMD EPYC).", "Together these used 6.4 vCPU-hours."]}}